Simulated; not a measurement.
{"formula": "Ba2Bi2O7", "space_group": "Imma", "property": "vacancy", "of": {"defect": "Ba vacancy", "charge": 0}, "method": {"name": "r²SCAN supercell, relaxed in a fixed cell", "program": "dft", "known_error": "In 25 pure metals the vacancy's energy was 0.3 eV from the measured one on average and up to 1.1 eV off, and five vacancies other than O's in compounds with a gap were 0.2 to 1.1 eV too low; no alloy or metallic compound was checked, and of magnetic compounds only two oxides, whose O vacancies were 0.3 and 0.9 eV too high."}, "notes": ["Only the neutral defect was calculated, though in a crystal with a gap a charged one may cost less.", "An element's sites are numbered in the order in which the structure lists them.", "The values leave out spin–orbit coupling."], "values": {"formation_energy_with_its_atom_put_in_its_element_eV": null, "element_as": null, "change_of_net_moment_muB": null}, "structure": {"cell": {"a": 8.011, "b": 11.038, "c": 8.175}, "sites": [["Ba", "4a", 0, 0, 0], ["Ba", "4c", 0.25, 0.25, 0.25], ["Bi", "4b", 0, 0, 0.5], ["Bi", "4d", 0.25, 0.25, 0.75], ["O", "4e", 0, 0.25, 0.8512], ["O", "8h", 0, 0.0915, 0.2851], ["O", "16j", 0.204, 0.1192, 0.5673]], "relaxed_in": "r²SCAN", "starting_structure": "a guess, made by putting other elements into another crystal's structure, and relaxing or resizing it with learned potentials"}, "ground_state": {"method": "r²SCAN", "program": "dft", "energy_above_hull_meV_per_atom": 0, "magnetic_order": "none"}, "notes_on_the_results": {"notes": ["Its energy isn't settled. One Ba lies 8.0 Å away, about as far as the supercell reaches, yet its bond to one O, which is 5.7 Å from the defect, goes from 2.99 to 3.47 Å. So the distortion may be that of the defect and its copies together, and a lone one's may differ. In a supercell of 88 atoms that repeats every 11.4 Å, the calculation gave 9.05 eV for the vacancy on Ba2, against bcc Ba (space group Im-3m). That is after 0.18 eV was taken off, by an estimate, for electrons or holes that crowd the bands. The cell's net moment changed by 1.24 μB. A lone vacancy's energy in this crystal may be very different, so nothing here counts as a value. A learned potential (PET-OMat) gave DFT its first guess. Eight further starting structures for DFT had a new bond between two of the vacancy's anions. Those gave no clearly lower form.", "The remaining notes are on the crystal's structure and ground state.", "At its size, the gap in r²SCAN is typically 20 to 40% too narrow, by our tests, and can be under half the real one."]}, "run_times": {"this_property": ["The learned potential PET-OMat, relaxations of a supercell with a vacancy (87 atoms, 2 defect positions): 2.8 min on 16 vCPUs (AMD EPYC).", "r²SCAN relaxation in a fixed cell, 21 runs (9 k-points): from 29 s (87 atoms, 5 steps) to 6.8 min (87 atoms, spin-polarised, 9 steps) on 16 vCPUs (AMD EPYC), summing to 44 min.", "r²SCAN single point, 33 runs: from 21 s (22 atoms, 128 k-points) to 5.3 min (87 atoms, 32 k-points, spin-polarised) on 16 vCPUs (AMD EPYC), summing to 49 min.", "r²SCAN single point (22 atoms, 36 k-points): 15 s on 4 vCPUs (AMD EPYC).", "Together these used 25 vCPU-hours.", "Its runs, timed or not, include those on the perfect crystal, but not any shared ones behind its element's energy."]}}